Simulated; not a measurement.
{"formula": "BaRh4B4", "space_group": "P4_2/n", "property": "orbital make-up of the electronic states", "method": {"name": "r²SCAN, with Löwdin's projections of the states", "program": "our DFT code", "known_error": "In our tests on 61 crystals, our DFT code and VASP agreed within 0.05 eV on a centre and 1 point on a share nine times in ten, but another choice of orbitals often changes a share by 10 to 60% of itself, and typically moves a centre by 0.1 eV, or by 0.3 for an early metal's d and 0.7 for a metal's p."}, "notes": ["Our DFT code projects the states on free atoms' orbitals, made orthogonal by Löwdin's method, and our own script averages over energy, so counts and shares are approximate.", "A shell's centre is the mean energy of the middle 80% of its filled states, over all its element's atoms, and its marks are the means around their 10% and 90% points. Its count includes its share of the bonds, so a formally empty shell has one too.", "Energies are from the Fermi level, and states are counted down to −12 eV, or −17 for Ba 5p and B 2p. A shell may have gaps between its marks, so its centre is a mean and needn't be a level. Weight in a distant band can pull a mark far out, and the centre too.", "Densities of states are of both spins, and are converged to about 5%, except beside narrow peaks and in dips. Those at the Fermi level are averaged over about 0.1 eV, so beside a steep edge they take in its tail.", "The rest of the states lies in shells that aren't named, such as most elements' outer s, or in no orbital, as between the atoms. Most metals' empty p shells aren't projected on, so their neighbours' counts and shares take in part of that weight.", "The empty d shell of Ba is projected on for the shares, and not for the counts.", "The d shell of Ba is wide enough to take in part of the neighbours' states, so its weight at the Fermi level can be too high.", "These states are calculated without spin–orbit coupling, which would split Ba 5p."], "values": {"filled_shells": {"Ba 5p": {"electrons_per_atom": 5.9, "centre_eV": -12.8, "lower_mark_eV": -13.3, "upper_mark_eV": -9.0}, "Rh 4d": {"electrons_per_atom": 8.2, "centre_eV": -3.35, "lower_mark_eV": -6.1, "upper_mark_eV": -1.2}, "B 2p": {"electrons_per_atom": 2.4, "centre_eV": -4.32, "lower_mark_eV": -8.2, "upper_mark_eV": -1.3}}, "states_at_the_fermi_level_per_eV_per_atom": 0.52, "mean_states_per_eV_per_atom_in_ranges_from_the_fermi_level": {"−1.5 to 0 eV": 0.47, "−0.3 to 0 eV": 0.48, "0 to 0.3 eV": 0.36, "0 to 1.5 eV": 0.37}, "shares_at_the_fermi_level_percent": {"Rh 4d": 58, "B 2p": 24, "Ba 5d": 8, "the rest": 10}, "states_at_the_fermi_level_per_eV_per_atom_of_its_element": {"Ba 5d": 0.37, "Rh 4d": 0.68, "B 2p": 0.28}}, "structure": {"origin_choice": 2, "cell": {"a": 7.745, "c": 3.959}, "sites": [["Ba", "2a", 0.25, 0.25, 0.25], ["Rh", "8g", 0.099, 0.6386, 0.1465], ["B", "8g", 0.0387, 0.9119, 0.1465]], "relaxed_in": "r²SCAN", "starting_structure": "a calculated one from the Alexandria database"}, "ground_state": {"method": "r²SCAN", "program": "our DFT code", "energy_above_hull_meV_per_atom": 55, "magnetic_order": "none"}, "notes_on_the_results": {"notes": ["Within 1.5 eV of the Fermi level the density of states, per eV and atom and averaged over about 0.1 eV, is highest (0.91) at −1.35 eV. Within 1.5 eV of the Fermi level it is lowest (0.18) at −0.45 eV."]}, "run_times": {"this_property": ["Our DFT code, r²SCAN single point with density of states, 2 runs (18 atoms, 225 k-points, 1,377-point k-mesh for the density of states): 24 to 75 s each on 16 vCPUs.", "Of these, the runs added for the analysis of the shells (methods run: r²SCAN) used 20 vCPU-minutes.", "Of these, the runs added for the analysis of the Fermi level (methods run: r²SCAN) used 6.4 vCPU-minutes.", "A calculation may also rest on runs that weren't added for it."]}}